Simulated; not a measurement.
{"formula": "LiTlHgS2", "space_group": "C2/m", "property": "relaxed structure and formation energy", "method": {"name": "r²SCAN+rVV10", "program": "our DFT code"}, "notes": ["The values with spin–orbit coupling rest on a further run, with no atom moved. All the others leave it out. In our tests on six compounds, our DFT code and VASP differed by 0.01 eV per atom on average in the coupling's effect on the formation energy.", "The hull is built from a list of measured and predicted phases of these elements, in the same method. Most of those were relaxed by a learned potential and then loosely by DFT, which in a few left the potential's cell as it was.", "Without spin–orbit coupling, which lowers free atoms of Tl, Pb, Bi and Po, the cohesive energy is too high.", "A label such as S1 counts that element's sites, in the structure's order.", "Our list of phases has no other structure of this formula, so none was compared.", "The gap in r²SCAN+rVV10 is typically 20 to 30% too narrow, by our tests."], "caution": "Some of these results are doubtful; see the notes after them.", "structure": {"cell": {"a": 13.146, "b": 4.069, "c": 9.251, "beta": 106.55}, "sites": [["Li", "4i", 0.1827, 0, 0.0597], ["Tl", "4i", 0.1412, 0, 0.6505], ["Hg", "4i", 0.4379, 0, 0.7918], ["S", "4i", 0.1715, 0, 0.321], ["S", "4i", 0.3722, 0, 0.0762]], "relaxed_in": "r²SCAN+rVV10", "before_relaxation": {"source": "a calculated one from the Alexandria database", "space_group": "C2/m", "cell": {"a": 13.58, "b": 4.172, "c": 9.26, "beta": 100.43}, "sites": [["Li", "4i", 0.1762, 0, 0.0602], ["Tl", "4i", 0.1774, 0, 0.672], ["Hg", "4i", 0.4599, 0, 0.7933], ["S", "4i", 0.1364, 0, 0.3131], ["S", "4i", 0.3635, 0, 0.0738]]}}, "values": {"formation_energy_eV_per_atom": -0.626, "energy_above_hull_meV_per_atom": 55, "cohesive_energy_eV_per_atom": 2.8, "band_gap_eV": 1.28, "gap_is_direct": false, "least_direct_gap_eV": 1.6, "density_g_per_cm3": 6.67, "volume_Å3_per_atom": 23.72, "magnetic_order": "none", "formation_energy_with_spin_orbit_eV_per_atom": -0.601, "band_gap_with_spin_orbit_eV": 1.19, "least_direct_gap_with_spin_orbit_eV": 1.52, "dimensions_of_bonding": 3, "is_polar": false, "nearest_neighbours_Å": {"Li–S": 2.39, "Hg–S": 2.45, "Tl–S": 3.15}, "neighbours": {"Li": "4 S (2 at 2.39, 1 at 2.45 and 1 at 2.46 Å), 2 Li at 3.10 Å and 2 Hg at 3.13 Å [LiS₄ tetrahedron, angles 100 to 117°]", "Tl": "5 S (2 at 3.15, 1 at 3.18 and 2 at 3.29 Å)", "Hg": "4 S (1 at 2.45, 2 at 2.54 and 1 at 2.99 Å) and 2 Li at 3.13 Å [HgS₄, with angles of 94, 95, 107 and 126°]", "S1": "1 Li at 2.46 Å, 2 Hg at 2.54 Å and 3 Tl (2 at 3.15 and 1 at 3.18 Å)", "S2": "3 Li (2 at 2.39 and 1 at 2.45 Å), 2 Hg at 2.45 and 2.99 Å and 2 Tl at 3.29 Å"}, "shortest_distances_of_other_pairs_Å": {"Li–Tl": 3.63, "Hg–Hg": 3.73, "Tl–Hg": 3.74, "Tl–Tl": 3.96}, "lowest_mixture_of_other_formulas": [{"formula": "Tl2Hg3S4", "space_group": "C2/c", "share_of_atoms": 0.6, "formation_energy_eV_per_atom": -0.31, "structure_is_from": "the Materials Project"}, {"formula": "Li2S", "space_group": "Fm-3m", "share_of_atoms": 0.3, "formation_energy_eV_per_atom": -1.511, "structure_is_from": "the Materials Project"}, {"formula": "Tl2S", "space_group": "P3", "share_of_atoms": 0.1, "formation_energy_eV_per_atom": -0.418, "structure_is_from": "the Materials Project"}], "energy_above_that_mixture_meV_per_atom": 55}, "notes_on_the_results": {"notes": ["DFT reaches this structure both by itself and after a learned potential has taken the relaxation's first steps. No distortion of lower symmetry was looked for, except any that an order of spins or orbitals brings, so the crystal may be unstable against one.", "The crystal's relaxation moved far from the starting structure.", "Through its 4 S, Li shares edges with 2 Li, 3 Tl and 2 Hg, and corners with 2 Li (Li–S–Li 117°), 3 Tl and 4 Hg. Through its 5 S, Tl shares edges with 3 Li, 4 Tl and 1 Hg, and corners with 3 Li and 8 Hg. Through its 4 S, Hg shares edges with 2 Li, 1 Tl and 1 Hg, and corners with 4 Li, 8 Tl and 2 Hg (Hg–S–Hg 107°).", "The formation energy is relative to bcc Li, hcp Tl, solid Hg and orthorhombic S₈.", "No moments survive from a start with parallel spins.", "The band gap is indirect, from a point near k = (0, 0.16, 0.45) to the zone-boundary point k = (1, 0, 0). The least direct gap lies at the zone-boundary point k = (1, 0, 0). Here k is in the reciprocal axes of the conventional cell."], "on_the_method": {"known_error": "On compounds with a large volume per atom in our tests, it missed measured formation enthalpies by 0.06 eV per atom and volumes by 1.7% on average. Its competing phases and elements may have used any of our builds. Put on one zero, their energies agreed within 0.13 meV per atom in nine of ten, but about one magnetic run in fifty ended in another state."}}, "run_times": {"relaxation_and_ground_state": ["The learned potential PET-MAD, first guess at the structure, which DFT may not use (10 atoms): 14 s on 4 vCPUs (Intel Xeon).", "Our DFT code, r²SCAN+rVV10 single point, 3 runs (10 atoms): from 8 s (30 k-points) to 18 s (48 k-points, spin-polarised) on 4 vCPUs (Intel Xeon), summing to 44 s.", "Our DFT code, r²SCAN+rVV10 relaxation, 2 runs (10 atoms): 5 s (180 k-points, 2 steps) and 16 s (48 k-points, 9 steps) on 16 vCPUs.", "Our DFT code, r²SCAN+rVV10 relaxation, 3 runs (10 atoms, 30 k-points): from 9 s (2 steps) to 29 s (10 steps) on 4 vCPUs (Intel Xeon), summing to 53 s.", "Our DFT code, r²SCAN+rVV10 single point with band energies (10 atoms, 48 k-points, bands at 100 k-points): 8 s on 16 vCPUs (Intel Xeon).", "Our DFT code, r²SCAN+rVV10 single point with band energies, 2 runs (10 atoms, 48 k-points): 11 s (bands at 15 k-points) and 16 s (bands at 48 k-points) on 4 vCPUs (Intel Xeon).", "Our DFT code, r²SCAN+rVV10+SOC single point with band energies (10 atoms, 30 k-points, bands at 12 k-points): 16 s on 16 vCPUs (Intel Xeon).", "Together these used 21 vCPU-minutes."]}}